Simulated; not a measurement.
{"material": "amorphous Al₇₈Hf₁₂Sr₁₀ oxide", "nominal_atomic_percent": {"Al": 31.08, "Hf": 4.78, "O": 60.16, "Sr": 3.98}, "how_its_cells_were_made": "The learned potential PET-MAD-S 1.6 cooled 6 melts of about 103 atoms (starting temperature 3000 to 3500 K) at 66 to 77 K/ps, with its pressure corrected to DFT's, to 45% of their starting temperature, and then to 300 K in a few ps. VASP, in r²SCAN+rVV10 without spin, then relaxed each glass's atoms and volume at 0 K. Springs kept the hot anions from pairing. So fast a quench leaves more disorder than a real glass has, and the composition may really crystallise or unmix.", "cells": 6, "density": {"method": "The volume that VASP's r²SCAN+rVV10 gave after the learned potential's quench.", "known_error": "It was 4% from the measured density (root mean square) in 45 oxide glasses and dense films.", "g_per_cm3": 4.13}, "thermal_conductivity": {"method": "Calculated by the harmonic theory of Allen and Feldman, in r²SCAN+rVV10 without spin, by our plane-wave PAW DFT code. That relaxed each cell's atoms again at its volume, to 0.003 eV/Å, and found its force constants by perturbation theory, at 500 eV and Γ. They were interpolated to 4×4×4 wavevectors, with the long-ranged forces of the Born charges. A mode's diffusivity sums its couplings to the others by the heat flux, and we gave that sum's delta function a Gaussian's standard deviation of 1.3 to 1.4 meV, which is four spacings of the lower half of the modes. The modes have Bose–Einstein statistics, and the structure is frozen at every temperature. Anharmonicity, the long free paths of sound waves, any electrons' heat and a film's interfaces are left out.", "known_error": "It usually reads low, and it failed its check on films. For about 55 bulk oxide glasses at room temperature, it gave a median 0.8 of the measured value, and 0.65 to 1.1 for eight in ten. About a quarter of those were measured as diffusivities, which we multiplied by our own heat capacities. For 19 oxide and nitride films the median was 0.8 too, but that range was 0.5 to 1.6, and it predicted the changes between one laboratory's films no better than assuming none. In–Zn and In–Ga–Zn oxides read 0.45 to 0.75, and no oxide of Hf or Zr could be checked. Other temperatures are nearly unchecked, and the cold values can be much lower still, as Si₃N₄'s was at 100 K.", "numerical_tests": "In tests on three to fourteen oxide cells each, other k-points, a higher cutoff or HSE06 moved the value at 300 K by under 2%. Twice the atoms moved Al₂O₃'s by 2%, and SiO₂'s by −1 ± 8%. VASP's force constants, with our own sum, agreed within 3% in two cells.", "at_300_k_w_per_m_k": 1.02, "its_standard_error_over_the_cells": 0.02, "by_cell_at_300_k_w_per_m_k": {"1": 1.01, "2": 0.999, "3": 1.07, "4": 1.03, "5": 0.944, "6": 1.04}, "thermal_diffusivity_at_300_k_mm2_per_s": 0.439, "by_temperature_w_per_m_k": {"100 K": 0.42, "150 K": 0.636, "200 K": 0.801, "250 K": 0.924, "300 K": 1.02, "400 K": 1.13, "500 K": 1.2, "600 K": 1.25}}, "minimum_thermal_conductivity": {"method": "Cahill and Pohl's formula, for comparison, with the speeds of sound from Voigt's averages of VASP's r²SCAN+rVV10 elastic constants. For those a learned potential proposed how the ions follow a strain.", "known_error": "For about 75 oxides and nitrides, the value at 300 K was a median 1.0 times the measured one, and 0.7 to 1.6 for eight in ten. Such cells' Young's moduli average about a fifth under the measured ones, so the speeds are probably a tenth low.", "longitudinal_and_transverse_speeds_km_per_s": [6.28, 3.46], "at_300_k_w_per_m_k": 1.2, "at_high_temperature_w_per_m_k": 1.4}, "thermodynamics": {"method": "Our harmonic sums over the same r²SCAN+rVV10 modes of our DFT code, at constant volume.", "known_error": "They weren't checked against measurements. They leave out anharmonicity, expansion, the glass transition and the configurational entropy.", "heat_capacity_j_per_g_k": {"100 K": 0.191, "150 K": 0.309, "200 K": 0.411, "250 K": 0.494, "300 K": 0.559, "400 K": 0.648, "500 K": 0.702, "600 K": 0.736}, "vibrational_entropy_at_300_k_j_per_k_and_mole_of_atoms": 15.5, "zero_point_energy_mev_per_atom": 84.5}, "vibrations": {"method": "Our sums over the same harmonic r²SCAN+rVV10 modes and Allen–Feldman diffusivities of our DFT code, with the cells pooled. A participation ratio is 1 where all atoms share a mode's energy equally.", "known_error": "They weren't checked against measurements. In four cells of various glasses, VASP's wavenumbers agreed within about 5 cm⁻¹ (root mean square). So small a cell describes the lowest band poorly, and overstates a localised mode's participation ratio.", "columns": ["per cent of the modes", "their mean diffusivity in mm²/s", "per cent of the conductivity at 300 K", "their mean participation ratio at Γ", "per cent of the infrared intensity at Γ, by the Born charges of every cell"], "by_wavenumber_per_cm": {"0 to 100": [5.4, 0.688, 12.4, 0.13, 0.7], "100 to 200": [13.1, 0.503, 21.3, 0.34, 2.9], "200 to 300": [14.7, 0.497, 21.9, 0.48, 6.0], "300 to 400": [13.7, 0.465, 17.1, 0.46, 9.0], "400 to 500": [11.9, 0.394, 10.9, 0.42, 11.3], "500 to 600": [10.9, 0.323, 6.9, 0.36, 16.5], "600 to 700": [9.9, 0.274, 4.3, 0.32, 17.9], "700 to 800": [8.8, 0.235, 2.6, 0.26, 18.7], "800 to 900": [7.8, 0.254, 2.0, 0.2, 11.3], "900 to 1000": [3.5, 0.189, 0.5, 0.09, 4.9], "1000 to 1100": [0.4, 0.123, 0.0, 0.03, 0.7]}}, "dielectric_response": {"method": "Perturbation theory in r²SCAN+rVV10 by our DFT code, on a shifted 2×2×2 mesh, with the ions' part from the harmonic modes at Γ. One soft mode can dominate that part in a cell, so these are medians over every cell.", "known_error": "These weren't themselves checked against measurements. In 356 oxide cells both constants were a median 2% above those of a method in VASP, whose static constant erred by about 25% against measured oxides. That one was 1.6 to 1.8 times too high for five of nine films with much La or Zr, and only 0.4 to 0.6 of the four highest measured constants, those of Nb₂O₅, SrTa₂O₆, LaLuO₃ and a bismuth borate.", "electronic_dielectric_constant": 2.96, "static_dielectric_constant": 9.45, "mean_born_charges_e": {"Al": 2.73, "Hf": 4.35, "O": -1.92, "Sr": 2.5}}, "run_times": ["r²SCAN+rVV10 relaxation, perturbation theory with a field and Allen–Feldman sums in our DFT code, 6 runs (103 atoms): 412 to 532 s each on 16 vCPUs (AMD EPYC)."]}